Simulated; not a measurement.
{"formula": "Ca6MnP5", "space_group": "P6_3/mcm", "property": "band gap", "method": {"name": "HSE06, without phonons or spin–orbit coupling", "program": "dft", "known_error": "In our tests HSE06 and r²SCAN disagreed on which magnets are half-metals, as on Co₂MnSi and Co₂FeSi, and we have no test of one spin's gap against measurement."}, "notes": ["The run keeps the crystal's symmetry, so it could miss a gap that needs orbitals or charges to order.", "HSE06 exaggerates a metal's splitting of the spins, and can make a half-metal of one that really has no such gap, or no moments.", "The remaining notes are on the crystal's structure and ground state.", "r²SCAN+rVV10 can give a metal moments that are too large, or that the real one lacks, and can choose the wrong order."], "caution": "The crystal's structure or ground state is in some doubt; see the notes after the results.", "structure": {"cell": {"a": 7.26, "c": 14.188}, "sites": [["Ca", "12k", 0.3851, 0, 0.1218], ["Mn", "2a", 0, 0, 0.25], ["P", "4d", "1/3", "2/3", 0], ["P", "6g", 0.6931, 0, 0.25]], "relaxed_in": "r²SCAN+rVV10", "starting_structure": "a calculated one from the Alexandria database"}, "values": {"band_gap_eV": 0.0, "gap_of_one_spin_eV": 1.11}, "ground_state": {"method": "r²SCAN+rVV10", "program": "dft", "energy_above_hull_meV_per_atom": 117, "band_gap_eV": 0.0, "magnetic_order": "ferromagnetic", "kind_of_order_is_decided_in_this_method": false}, "notes_on_the_results": {"notes": ["It is a half-metal in HSE06: the minority spin has a gap of 1.11 eV, with the Fermi level about 0.5 eV above the gap's lower edge.", "In r²SCAN+rVV10 it is a half-metal too.", "The remaining notes are on the crystal's structure and ground state.", "The magnetic order is undecided, since the lowest states are too close to rank with confidence."]}, "run_times": {"this_property": ["HSE06 single point with band energies (24 atoms, 32 k-points, bands at 3 k-points, spin-polarised): 2.1 min on 32 vCPUs (Intel Xeon).", "HSE06 single point (24 atoms, 32 k-points, spin-polarised): 1.9 min on 32 vCPUs (Intel Xeon).", "Together these used 2.1 vCPU-hours."]}}